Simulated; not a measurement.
{"formula": "KSrCrF6", "space_group": "P-31c", "property": "band gap", "method": {"name": "HSE06, without phonons or spin–orbit coupling", "program": "dft", "known_error": "In our tests on 44 magnetic insulators of 3d metals, HSE06 missed the measured gap, mostly an edge of absorption, by 0.7 eV on average, and was usually too wide."}, "notes": ["HSE06's band edges were sought on its k-mesh, at points where the ground state's bands lie at or near their edges, and where its own levels pointed to a narrower gap. So a place that symmetry doesn't fix is usually taken from those bands, and is only rough.", "Excitations within a partly filled d shell can absorb light far below this gap.", "Coordinates of k are in the reciprocal axes of the conventional cell.", "The remaining notes are on the crystal's structure and ground state.", "r²SCAN+U can choose the wrong magnetic order, or give one to a crystal that really has none."], "caution": "The crystal's structure or ground state is in some doubt; see the notes after the results.", "values": {"band_gap_eV": 6.02, "gap_type": "direct", "valence_top_at": "near k = (0.62, −0.29, 0.27)", "conduction_bottom_at": "near k = (0.62, −0.29, 0.27)", "least_direct_gap_eV": 6.02, "sizes_of_the_largest_moments_within_atomic_spheres_μB": {"Cr": 2.44}}, "structure": {"cell": {"a": 5.965, "c": 9.884}, "sites": [["K", "2b", 0, 0, 0], ["Sr", "2c", "1/3", "2/3", 0.25], ["Cr", "2d", "2/3", "1/3", 0.25], ["F", "12i", 0.0621, 0.402, 0.6423]], "relaxed_in": "r²SCAN+U (U = 1 eV on Cr)", "starting_structure": "a calculated one from the Alexandria database"}, "ground_state": {"method": "r²SCAN+U", "program": "dft", "energy_above_hull_meV_per_atom": 58, "band_gap_eV": 4.26, "magnetic_order": "ferromagnetic", "kind_of_order_is_decided_in_this_method": false}, "notes_on_the_results": {"notes": ["Both edges belong to the majority spin.", "The valence bands are as high at a point near k = (0.52, −0.24, 0.27), to within 0.01 eV.", "The remaining notes are on the crystal's structure and ground state.", "The magnetic order is undecided, since the lowest states are too close to rank with confidence.", "The gap depends on the order: in r²SCAN+U and on the same k-points, another state, with opposed spins and no net moment, has a gap that is 0.07 eV wider."]}, "run_times": {"this_property": ["HSE06 single point with band energies (18 atoms, 32 k-points, bands at 3 k-points, spin-polarised): 30 s on 16 vCPUs (AMD EPYC)."]}}